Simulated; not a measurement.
{"material": "Al₀.₇₅Ga₀.₂₅N/Al₀.₉₃₇₅Ga₀.₀₆₂₅N on Al₀.₉₃₇₅Ga₀.₀₆₂₅N(0001)", "family": "junctions of wurtzite nitrides and oxides", "design": {"substrate": "Al0.9375Ga0.0625N", "face": "0001", "first": "Al0.75Ga0.25N", "second": "Al0.9375Ga0.0625N"}, "junction": "Al₀.₇₅Ga₀.₂₅N/Al₀.₉₃₇₅Ga₀.₀₆₂₅N on Al₀.₉₃₇₅Ga₀.₀₆₂₅N(0001)", "substrate": "Al0.9375Ga0.0625N", "face": "0001", "method": "VASP. Each layer is strained to the substrate's lattice and relaxed in r²SCAN+rVV10. Its band edges are HSE06's, plus the shift that spin–orbit coupling gives the valence edge in r²SCAN. A superlattice of the two, relaxed in r²SCAN, lines them up. An alloy's conduction edge is the centre of its lowest unfolded valley.", "check_against_measurements": {"summary": "Against ten measured wurtzite junctions, all with GaN or ZnO as one side, changes in the barrier for holes were worse than predicting none. That comes from ScAlN on GaN, which missed a second-hand value (Jin et al., 2020, as quoted by Lonergan et al., 2026) by 0.79 eV. Our DFT code gives the same barrier within 0.01, and the cause is unchecked. Scandium was left out of these rules after that was seen. The other nine missed by 0.07 on average, where their measured barriers average only 0.11 and none is over 0.25, so they miss the bar too. Of four barriers for electrons, two came out at about half the measured value, and one at over twice it. Larger barriers are unchecked, and the gaps weren't scored.", "properties": {"barrier for electrons": {"bar": "missed, with only four measured junctions against the six needed, which were 0.18 eV off on barriers that average 0.33", "least_change_taken_as_resolved": "0.35 eV"}, "barrier for holes": {"bar": "missed, with an error in a change of 0.25 eV, or 0.09 without one junction with scandium, where predicting no change has 0.17 and the bar is half of that", "least_change_taken_as_resolved": "0.35 eV"}}, "failed": {"barrier for holes, counting one junction with scandium, which was then left out of the family": "an error in a change of 0.25 eV, against a bar of 0.09 and 0.17 for predicting no change"}}, "limits": "The atoms are at rest and the interfaces abrupt. Each layer is taken as coherent and uniform, whether or not it could be grown so. This method's gaps are mostly too small, by up to about 0.3 eV in cubic III–V compounds, 0.5 in cubic II–VI ones and 0.9 in ZnO, so it can close a narrow gap that is really open. On this polar face the layers' polarisation gives them fields. The barriers are the steps at the interfaces, without those. An alloy's small cell can split its top valence bands without any strain, which lifts its valence edge. The small cell also mixes the valleys, so the conduction edge can lie 0.3 eV above the cell's lowest level, and is then uncertain by about 0.1. The line-up is the mean over two cuts of the alloy's cell, of which the first is shown.", "definition": "A barrier is the step in energy that a carrier meets in passing from the first layer into the second, as the mean of the superlattice's two interfaces. For electrons it is the second layer's conduction edge less the first's, and for holes the first layer's valence edge less the second's.", "barriers_eV": {"HSE06": {"electrons": 0.317, "holes": 0.108}, "HSE06 with spin–orbit coupling": {"electrons": 0.317, "holes": 0.11}}, "alignment_as_calculated": "of type I, with both carriers in the first layer, though its smaller barrier is near enough to zero for the method's error to change the type", "fields_along_0001_in_the_superlattices_layers_MV_per_cm": [-1.6, 1.2], "first_layer": {"material": "Al0.75Ga0.25N", "cell": "one special quasirandom structure of 32 atoms", "unstrained_a_by_Vegards_law_A": 3.122, "mean_strain_in_plane_percent": -0.48, "strain_along_growth_axis_percent": 0.39, "mean_tensile_stress_in_plane_GPa": -2.1, "mean_bond_lengths_A": {"Al–N": 1.886, "Ga–N": 1.937}, "band_gap_eV": {"HSE06": 5.015, "HSE06 with spin–orbit coupling": 5.013}, "HSE06_valleys_above_conduction_edge_eV": {"Γ": [0.0], "U": [1.06, 1.07, 1.05], "K": [1.3], "M": [1.91, 1.93, 1.9]}, "r2SCAN_splitting_of_top_two_valence_bands_by_strain_and_the_cells_low_symmetry_eV": 0.027, "structure_before_relaxing": {"cell_A": [[6.214, 0.0, 0.0], [-3.107, 5.381, 0.0], [0.0, 0.0, 10.075]], "symbols": ["Al", "N", "Al", "N", "Al", "N", "Ga", "N", "Al", "N", "Ga", "N", "Al", "N", "Al", "N", "Al", "N", "Al", "N", "Al", "N", "Ga", "N", "Al", "N", "Al", "N", "Ga", "N", "Al", "N"], "positions_A": [[0.0, 1.794, 1.259], [0.0, 1.794, 3.148], [1.554, 0.897, 3.778], [1.554, 0.897, 0.63], [0.0, 1.794, 6.297], [0.0, 1.794, 8.186], [1.554, 0.897, 8.816], [1.554, 0.897, 5.667], [-1.554, 4.485, 1.259], [-1.554, 4.485, 3.148], [0.0, 3.588, 3.778], [0.0, 3.588, 0.63], [-1.554, 4.485, 6.297], [-1.554, 4.485, 8.186], [0.0, 3.588, 8.816], [0.0, 3.588, 5.667], [3.107, 1.794, 1.259], [3.107, 1.794, 3.148], [4.66, 0.897, 3.778], [4.66, 0.897, 0.63], [3.107, 1.794, 6.297], [3.107, 1.794, 8.186], [4.66, 0.897, 8.816], [4.66, 0.897, 5.667], [1.554, 4.485, 1.259], [1.554, 4.485, 3.148], [3.107, 3.588, 3.778], [3.107, 3.588, 0.63], [1.554, 4.485, 6.297], [1.554, 4.485, 8.186], [3.107, 3.588, 8.816], [3.107, 3.588, 5.667]]}, "structure_after_relaxing": {"cell_A": [[6.214, 0.0, 0.0], [-3.107, 5.381, 0.0], [0.0, 0.0, 10.085]], "symbols": ["Al", "N", "Al", "N", "Al", "N", "Ga", "N", "Al", "N", "Ga", "N", "Al", "N", "Al", "N", "Al", "N", "Al", "N", "Al", "N", "Ga", "N", "Al", "N", "Al", "N", "Ga", "N", "Al", "N"], "positions_A": [[0.001, 1.797, 1.262], [0.003, 1.755, 3.149], [1.554, 0.895, 3.77], [1.556, 0.899, 0.69], [0.001, 1.788, 6.28], [-0.001, 1.831, 8.17], [1.556, 0.899, 8.82], [1.553, 0.892, 5.678], [-1.556, 4.481, 1.25], [-1.588, 4.505, 3.138], [-0.002, 3.589, 3.768], [-0.003, 3.585, 0.645], [-1.559, 4.485, 6.292], [-1.556, 4.447, 8.193], [-0.007, 3.586, 8.824], [-0.033, 3.571, 5.71], [3.105, 1.799, 1.273], [3.104, 1.795, 3.171], [4.66, 0.897, 3.758], [4.657, 0.902, 0.701], [3.107, 1.796, 6.266], [3.107, 1.835, 8.158], [4.657, 0.907, 8.834], [4.662, 0.932, 5.655], [1.556, 4.479, 1.247], [1.588, 4.501, 3.142], [3.109, 3.587, 3.761], [3.11, 3.581, 0.641], [1.561, 4.485, 6.301], [1.555, 4.448, 8.253], [3.113, 3.584, 8.827], [3.143, 3.572, 5.651]]}}, "second_layer": {"material": "Al0.9375Ga0.0625N", "cell": "one special quasirandom structure of 32 atoms", "unstrained_a_by_Vegards_law_A": 3.107, "mean_strain_in_plane_percent": 0.0, "strain_along_growth_axis_percent": 0.04, "mean_tensile_stress_in_plane_GPa": 0.1, "mean_bond_lengths_A": {"Al–N": 1.889, "Ga–N": 1.94}, "band_gap_eV": {"HSE06": 5.44, "HSE06 with spin–orbit coupling": 5.44}, "HSE06_valleys_above_conduction_edge_eV": {"Γ": [0.0], "U": [0.79, 0.79, 0.79], "K": [0.9], "M": [1.63, 1.63, 1.63]}, "r2SCAN_splitting_of_top_two_valence_bands_by_strain_and_the_cells_low_symmetry_eV": 0.161, "structure_before_relaxing": {"cell_A": [[6.214, 0.0, 0.0], [-3.107, 5.381, 0.0], [0.0, 0.0, 9.966]], "symbols": ["Al", "N", "Al", "N", "Al", "N", "Al", "N", "Al", "N", "Al", "N", "Al", "N", "Al", "N", "Al", "N", "Al", "N", "Al", "N", "Al", "N", "Al", "N", "Al", "N", "Al", "N", "Ga", "N"], "positions_A": [[0.0, 1.794, 1.246], [0.0, 1.794, 3.114], [1.554, 0.897, 3.737], [1.554, 0.897, 0.623], [0.0, 1.794, 6.229], [0.0, 1.794, 8.097], [1.554, 0.897, 8.72], [1.554, 0.897, 5.606], [-1.554, 4.485, 1.246], [-1.554, 4.485, 3.114], [0.0, 3.588, 3.737], [0.0, 3.588, 0.623], [-1.554, 4.485, 6.229], [-1.554, 4.485, 8.097], [0.0, 3.588, 8.72], [0.0, 3.588, 5.606], [3.107, 1.794, 1.246], [3.107, 1.794, 3.114], [4.66, 0.897, 3.737], [4.66, 0.897, 0.623], [3.107, 1.794, 6.229], [3.107, 1.794, 8.097], [4.66, 0.897, 8.72], [4.66, 0.897, 5.606], [1.554, 4.485, 1.246], [1.554, 4.485, 3.114], [3.107, 3.588, 3.737], [3.107, 3.588, 0.623], [1.554, 4.485, 6.229], [1.554, 4.485, 8.097], [3.107, 3.588, 8.72], [3.107, 3.588, 5.606]]}, "structure_after_relaxing": {"cell_A": [[6.214, 0.0, 0.0], [-3.107, 5.381, 0.0], [0.0, 0.0, 9.97]], "symbols": ["Al", "N", "Al", "N", "Al", "N", "Al", "N", "Al", "N", "Al", "N", "Al", "N", "Al", "N", "Al", "N", "Al", "N", "Al", "N", "Al", "N", "Al", "N", "Al", "N", "Al", "N", "Ga", "N"], "positions_A": [[0.0, 1.794, 1.23], [0.0, 1.794, 3.128], [1.552, 0.898, 3.724], [1.554, 0.897, 0.639], [0.0, 1.794, 6.215], [0.0, 1.794, 8.119], [1.553, 0.897, 8.708], [1.55, 0.899, 5.618], [-1.547, 4.488, 1.242], [-1.551, 4.486, 3.138], [0.0, 3.586, 3.724], [0.0, 3.588, 0.639], [-1.551, 4.486, 6.203], [-1.519, 4.504, 8.097], [-0.0, 3.587, 8.708], [0.0, 3.584, 5.618], [3.107, 1.787, 1.242], [3.107, 1.79, 3.138], [4.662, 0.898, 3.724], [4.66, 0.897, 0.639], [3.107, 1.791, 6.203], [3.107, 1.754, 8.097], [4.661, 0.897, 8.708], [4.664, 0.899, 5.618], [1.547, 4.488, 1.242], [1.551, 4.486, 3.138], [3.107, 3.588, 3.72], [3.107, 3.588, 0.699], [1.551, 4.486, 6.203], [1.519, 4.504, 8.097], [3.107, 3.588, 8.715], [3.107, 3.588, 5.622]]}}, "superlattice_before_relaxing": {"cell_A": [[6.214, 0.0, 0.0], [-3.107, 5.381, 0.0], [0.0, 0.0, 30.083]], "symbols": ["Al", "N", "Al", "N", "Al", "N", "Ga", "N", "Al", "N", "Ga", "N", "Al", "N", "Al", "N", "Al", "N", "Al", "N", "Al", "N", "Ga", "N", "Al", "N", "Al", "N", "Ga", "N", "Al", "N", "Al", "N", "Al", "N", "Al", "N", "Ga", "N", "Al", "N", "Al", "N", "Al", "N", "Al", "N", "Al", "N", "Al", "N", "Al", "N", "Al", "N", "Al", "N", "Al", "N", "Al", "N", "Al", "N", "Al", "N", "Al", "N", "Al", "N", "Al", "N", "Al", "N", "Al", "N", "Al", "N", "Ga", "N", "Al", "N", "Al", "N", "Al", "N", "Al", "N", "Al", "N", "Al", "N", "Al", "N", "Al", "N"], "positions_A": [[0.001, 1.797, 1.262], [0.003, 1.755, 3.149], [1.554, 0.895, 3.77], [1.556, 0.899, 0.69], [0.001, 1.788, 6.28], [-0.001, 1.831, 8.17], [1.556, 0.899, 8.82], [1.553, 0.892, 5.678], [-1.556, 4.481, 1.25], [-1.588, 4.505, 3.138], [-0.002, 3.589, 3.768], [-0.003, 3.585, 0.645], [-1.559, 4.485, 6.292], [-1.556, 4.447, 8.193], [-0.007, 3.586, 8.824], [-0.033, 3.571, 5.71], [3.105, 1.799, 1.273], [3.104, 1.795, 3.171], [4.66, 0.897, 3.758], [4.657, 0.902, 0.701], [3.107, 1.796, 6.266], [3.107, 1.835, 8.158], [4.657, 0.907, 8.834], [4.662, 0.932, 5.655], [1.556, 4.479, 1.247], [1.588, 4.501, 3.142], [3.109, 3.587, 3.761], [3.11, 3.581, 0.641], [1.561, 4.485, 6.301], [1.555, 4.448, 8.253], [3.113, 3.584, 8.827], [3.143, 3.572, 5.651], [0.001, 1.797, 11.348], [0.003, 1.755, 13.234], [1.554, 0.895, 13.855], [1.556, 0.899, 10.775], [-1.556, 4.481, 11.335], [-1.588, 4.505, 13.223], [-0.002, 3.589, 13.853], [-0.003, 3.585, 10.73], [3.105, 1.799, 11.359], [3.104, 1.795, 13.256], [4.66, 0.897, 13.843], [4.657, 0.902, 10.786], [1.556, 4.479, 11.332], [1.588, 4.501, 13.227], [3.109, 3.587, 13.846], [3.11, 3.581, 10.726], [0.0, 1.794, 16.357], [0.0, 1.794, 18.255], [1.552, 0.898, 18.852], [1.554, 0.897, 15.767], [0.0, 1.794, 21.343], [0.0, 1.794, 23.247], [1.553, 0.897, 23.836], [1.55, 0.899, 20.746], [-1.547, 4.488, 16.37], [-1.551, 4.486, 18.265], [0.0, 3.586, 18.852], [0.0, 3.588, 15.767], [-1.551, 4.486, 21.331], [-1.519, 4.504, 23.224], [0.0, 3.587, 23.836], [0.0, 3.584, 20.746], [3.107, 1.787, 16.37], [3.107, 1.79, 18.265], [4.662, 0.898, 18.852], [4.66, 0.897, 15.767], [3.107, 1.791, 21.331], [3.107, 1.754, 23.224], [4.661, 0.897, 23.836], [4.664, 0.899, 20.746], [1.547, 4.488, 16.37], [1.551, 4.486, 18.265], [3.107, 3.588, 18.848], [3.107, 3.588, 15.827], [1.551, 4.486, 21.331], [1.519, 4.504, 23.224], [3.107, 3.588, 23.843], [3.107, 3.588, 20.749], [0.0, 1.794, 26.328], [0.0, 1.794, 28.226], [1.552, 0.898, 28.822], [1.554, 0.897, 25.737], [-1.547, 4.488, 26.34], [-1.551, 4.486, 28.236], [0.0, 3.586, 28.822], [0.0, 3.588, 25.737], [3.107, 1.787, 26.34], [3.107, 1.79, 28.236], [4.662, 0.898, 28.822], [4.66, 0.897, 25.737], [1.547, 4.488, 26.34], [1.551, 4.486, 28.236], [3.107, 3.588, 28.818], [3.107, 3.588, 25.797]]}, "superlattice_after_relaxing": {"cell_A": [[6.214, 0.0, 0.0], [-3.107, 5.381, 0.0], [0.0, 0.0, 30.083]], "symbols": ["Al", "N", "Al", "N", "Al", "N", "Ga", "N", "Al", "N", "Ga", "N", "Al", "N", "Al", "N", "Al", "N", "Al", "N", "Al", "N", "Ga", "N", "Al", "N", "Al", "N", "Ga", "N", "Al", "N", "Al", "N", "Al", "N", "Al", "N", "Ga", "N", "Al", "N", "Al", "N", "Al", "N", "Al", "N", "Al", "N", "Al", "N", "Al", "N", "Al", "N", "Al", "N", "Al", "N", "Al", "N", "Al", "N", "Al", "N", "Al", "N", "Al", "N", "Al", "N", "Al", "N", "Al", "N", "Al", "N", "Ga", "N", "Al", "N", "Al", "N", "Al", "N", "Al", "N", "Al", "N", "Al", "N", "Al", "N", "Al", "N"], "positions_A": [[0.001, 1.789, 1.244], [0.002, 1.752, 3.136], [1.554, 0.896, 3.757], [1.555, 0.898, 0.648], [0.001, 1.789, 6.272], [-0.001, 1.832, 8.167], [1.555, 0.9, 8.817], [1.553, 0.894, 5.67], [-1.557, 4.487, 1.239], [-1.589, 4.507, 3.13], [-0.003, 3.588, 3.753], [0.0, 3.587, 0.659], [-1.56, 4.486, 6.282], [-1.557, 4.447, 8.189], [-0.008, 3.586, 8.82], [-0.033, 3.571, 5.702], [3.106, 1.793, 1.249], [3.105, 1.792, 3.154], [4.66, 0.899, 3.749], [4.659, 0.898, 0.652], [3.107, 1.797, 6.258], [3.106, 1.836, 8.155], [4.657, 0.908, 8.829], [4.661, 0.934, 5.65], [1.557, 4.486, 1.243], [1.588, 4.505, 3.139], [3.11, 3.587, 3.746], [3.107, 3.585, 0.647], [1.561, 4.485, 6.29], [1.555, 4.449, 8.251], [3.113, 3.585, 8.822], [3.142, 3.571, 5.642], [0.0, 1.798, 11.349], [0.001, 1.758, 13.24], [1.554, 0.896, 13.852], [1.556, 0.9, 10.78], [-1.556, 4.481, 11.337], [-1.589, 4.502, 13.233], [0.0, 3.59, 13.865], [-0.004, 3.586, 10.731], [3.106, 1.801, 11.36], [3.106, 1.797, 13.263], [4.66, 0.896, 13.849], [4.657, 0.903, 10.788], [1.556, 4.479, 11.33], [1.588, 4.501, 13.229], [3.106, 3.588, 13.855], [3.11, 3.582, 10.727], [-0.0, 1.785, 16.361], [-0.0, 1.789, 18.256], [1.553, 0.898, 18.851], [1.553, 0.895, 15.754], [0.0, 1.794, 21.346], [0.0, 1.794, 23.251], [1.553, 0.897, 23.847], [1.552, 0.898, 20.746], [-1.56, 4.488, 16.366], [-1.557, 4.486, 18.261], [0.0, 3.585, 18.845], [0.0, 3.588, 15.817], [-1.55, 4.485, 21.337], [-1.518, 4.504, 23.231], [0.0, 3.586, 23.848], [0.0, 3.584, 20.743], [3.107, 1.793, 16.35], [3.107, 1.794, 18.253], [4.661, 0.898, 18.851], [4.661, 0.895, 15.752], [3.107, 1.79, 21.34], [3.107, 1.753, 23.233], [4.661, 0.897, 23.847], [4.662, 0.898, 20.746], [1.56, 4.488, 16.366], [1.557, 4.486, 18.262], [3.107, 3.586, 18.855], [3.107, 3.589, 15.757], [1.55, 4.485, 21.337], [1.519, 4.504, 23.231], [3.107, 3.588, 23.853], [3.107, 3.586, 20.754], [-0.0, 1.793, 26.345], [-0.0, 1.794, 28.245], [1.554, 0.897, 28.84], [1.554, 0.896, 25.749], [-1.547, 4.487, 26.357], [-1.55, 4.485, 28.251], [0.0, 3.586, 28.846], [0.0, 3.587, 25.749], [3.107, 1.786, 26.354], [3.108, 1.789, 28.248], [4.66, 0.897, 28.842], [4.661, 0.896, 25.748], [1.547, 4.487, 26.357], [1.55, 4.486, 28.252], [3.107, 3.586, 28.835], [3.107, 3.587, 25.809]]}, "run_times": ["r²SCAN+rVV10 relaxation of a strained layer in VASP, 2 runs (32 atoms): 523 to 748 s each on 16 vCPUs (AMD EPYC).", "r²SCAN and HSE06 levels of a strained layer in VASP, 2 runs (32 atoms): 886 to 1,260 s each on 16 vCPUs (AMD EPYC).", "r²SCAN levels of a strained layer, without and with spin–orbit coupling, in VASP, 2 runs (32 atoms): 344 to 516 s each on 16 vCPUs (AMD EPYC).", "r²SCAN relaxation of the superlattice in VASP, 2 runs (96 atoms): 968 to 1,131 s each on 60 vCPUs (AMD EPYC, Intel Xeon)."]}